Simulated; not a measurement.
{"formula": "Rb3CrPu2Se6", "space_group": "C2/m", "property": "effective masses", "method": {"name": "r²SCAN+rVV10 without spin–orbit coupling or phonons, as the bare bands' conductivity masses, averaged over each edge's carriers at 300 K", "program": "The DFT code and BoltzTraP2 26.3.1", "known_error": "We have no test on magnets or on f bands, whose masses depend strongly on the functional."}, "notes": ["A carrier's mass is the harmonic mean over directions.", "The distance to the next band is the least at one k-point, among the states within 0.1 eV of the edge.", "A density-of-states mass is that of one band with both spins which would hold as many carriers.", "The moments are held in their order, which a real crystal may have lost at 300 K. Another order, even of nearly the same energy, can halve or double a heavy mass.", "In reality an actinide's 5f bands are much changed by spin–orbit coupling and by correlation, which are left out, so the figures for any edge that is made of them are only a rough guide.", "Coordinates of k are in the reciprocal axes of the conventional cell.", "The remaining notes are on the crystal's structure and ground state.", "A partly filled 5f shell has several states in r²SCAN, and a calculation can end in one that is up to 0.1 eV per atom above the lowest, with another gap and another ranking of the magnetic orders.", "r²SCAN puts the filled 5f levels of plutonium too high and the empty ones too low, so the real gap may be much wider than r²SCAN's.", "The ground state's two gaps alone don't show whether spin–orbit coupling has inverted the bands.", "r²SCAN+rVV10 can choose the wrong magnetic order, or give one to a crystal that really has none."], "caution": "Some of these results are doubtful; see the notes after them.", "values": {"electron_mass_mₑ": 2.5, "electron_masses_by_direction_mₑ": {"along b": 1.7, "along a": 1.9, "normal to the ab plane": 9.2}, "electron_density_of_states_mass_mₑ": 3.8, "effective_density_of_conduction_states_at_300_K_per_cm3": 1.9e+20, "conduction_bottom_at": "near k = (0.54, 0, −0.51)", "distance_to_the_next_conduction_band_of_its_spin_eV": 0.0, "distance_to_the_conduction_bottom_of_the_other_spin_eV": 1.04, "hole_mass_mₑ": 0.76, "hole_masses_by_direction_mₑ": {"along b": 0.38, "at 4° from a": 0.82, "at 4° from the normal to the ab plane": 14}, "hole_density_of_states_mass_mₑ": 0.74, "effective_density_of_valence_states_at_300_K_per_cm3": 1.6e+19, "valence_top_at": "Γ", "distance_to_the_next_valence_band_of_its_spin_eV": 0.18, "distance_to_the_valence_top_of_the_other_spin_eV": 1.24}, "structure": {"cell": {"a": 7.161, "b": 12.602, "c": 8.188, "beta": 107.34}, "sites": [["Rb", "2a", 0, 0, 0], ["Rb", "4g", 0, 0.3257, 0], ["Cr", "2d", 0, 0.5, 0.5], ["Pu", "4h", 0, 0.165, 0.5], ["Se", "4i", 0.2588, 0, 0.6942], ["Se", "8j", 0.2149, 0.3478, 0.6883]], "relaxed_in": "r²SCAN+rVV10", "starting_structure": "a calculated one from the Alexandria database"}, "ground_state": {"method": "r²SCAN+rVV10", "program": "dft", "energy_above_hull_meV_per_atom": 46, "magnetic_order": "ferromagnetic", "kind_of_order_is_decided_in_this_method": false}, "notes_on_the_results": {"notes": ["The gap of these bands, 0.40 eV, is well under HSE06's, 1.27, so their edges may be other states than the real ones, or have other shapes.", "The real crystal may be a metal, without these band edges.", "The remaining notes are on the crystal's structure and ground state.", "The ground state's moments on plutonium are the spins alone, without the orbital moments that spin–orbit coupling brings. The real moments on plutonium, and their order, may be quite different, or they may vanish.", "The magnetic order is undecided, since the states that were compared may fill their orbitals differently."]}, "run_times": {"this_property": ["r²SCAN+rVV10 single point with band energies, 7 runs (12 atoms, 108 k-points, spin-polarised): from 1.8 min (bands at 1 k-point) to 6.3 min (bands at 320 k-points) on 16 vCPUs (Intel Xeon), summing to 27 min.", "BoltzTraP2, band interpolation and Boltzmann transport (12 atoms, 10 bands, 671 irreducible k-points): 33 s on 4 vCPUs (AMD EPYC).", "Together these used 7.3 vCPU-hours."]}}